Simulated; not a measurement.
{"formula": "Y2O3", "space_group": "C2/m", "property": "shifts of the vibrations at Γ with pressure", "method": {"name": "harmonic modes at Γ, from force constants by perturbation theory in r²SCAN, in cells with 2% less and more volume, with the shape and atoms relaxed", "program": "The DFT code, with our own scripts for the modes and their slopes", "known_error": "In our tests on 14 insulators without moments, half of 62 measured slopes, all under 10 cm⁻¹ per GPa, were met within 0.4, and nine in ten within 1.1."}, "notes": ["A Grüneisen parameter is −d ln ν/d ln V, and a slope is that times the frequency over the bulk modulus, both at zero pressure and 0 K.", "In our tests, two codes' Grüneisen parameters differed by up to 0.15 for lines above 170 cm⁻¹, and mostly by up to 0.4 for those from 90 to 150, and none under 90 was compared. For a line near 90 cm⁻¹ that pressure softens fast, they were −5.9 and −4.4.", "Polar modes are taken at their transverse frequencies.", "The cell's angles change too, so the axes' changes needn't add up to the volume's.", "The remaining notes are on the crystal's structure and ground state.", "A real form can lie above another if it is made at high pressure or temperature. DFT can also misrank two forms, as r²SCAN puts rutile above anatase, and hcp Co above bcc.", "The gap in r²SCAN is typically 20 to 30% too narrow, by our tests."], "caution": "The crystal's structure or ground state is in some doubt; see the notes after the results.", "structure": {"cell": {"a": 13.947, "b": 3.489, "c": 8.613, "beta": 100.2}, "sites": [["Y", "4i", 0.1353, 0, 0.4875], ["Y", "4i", 0.1906, 0, 0.137], ["Y", "4i", 0.4671, 0, 0.1866], ["O", "2a", 0, 0, 0], ["O", "4i", 0.0291, 0, 0.6569], ["O", "4i", 0.2934, 0, 0.3767], ["O", "4i", 0.3254, 0, 0.0302], ["O", "4i", 0.3724, 0, 0.7177]], "relaxed_in": "r²SCAN", "starting_structure": "a calculated one from the Materials Project"}, "values": {"highest_mode_slope_cm-1_per_GPa": 4.7, "highest_mode_gruneisen_parameter": 1.17, "least_gruneisen_parameter_of_modes_from_50_cm-1": -1.9, "modes": [{"frequency_cm-1": 92, "symmetry": "Bg", "allowed_in": "Raman", "gruneisen_parameter": 1.6, "slope_cm-1_per_GPa": 1.0, "kinetic_energy_and_motion": "Y 88%"}, {"frequency_cm-1": 94, "symmetry": "Au", "allowed_in": "infrared", "gruneisen_parameter": 1.8, "slope_cm-1_per_GPa": 1.1, "kinetic_energy_and_motion": "Y 86%"}, {"frequency_cm-1": 95, "symmetry": "Bu", "allowed_in": "infrared", "gruneisen_parameter": -1.9, "slope_cm-1_per_GPa": -1.2, "kinetic_energy_and_motion": "Y 63%, O 37%"}, {"frequency_cm-1": 115, "symmetry": "Ag", "allowed_in": "Raman", "gruneisen_parameter": 1.5, "slope_cm-1_per_GPa": 1.1, "kinetic_energy_and_motion": "Y 92%"}, {"frequency_cm-1": 131, "symmetry": "Bg", "allowed_in": "Raman", "gruneisen_parameter": 1.7, "slope_cm-1_per_GPa": 1.5, "kinetic_energy_and_motion": "Y 95%"}, {"frequency_cm-1": 134, "symmetry": "Au", "allowed_in": "infrared", "gruneisen_parameter": 1.5, "slope_cm-1_per_GPa": 1.3, "kinetic_energy_and_motion": "Y 94%"}, {"frequency_cm-1": 137, "symmetry": "Bu", "allowed_in": "infrared", "gruneisen_parameter": 1.7, "slope_cm-1_per_GPa": 1.6, "kinetic_energy_and_motion": "Y 91%"}, {"frequency_cm-1": 148, "symmetry": "Ag", "allowed_in": "Raman", "gruneisen_parameter": 1.1, "slope_cm-1_per_GPa": 1.1, "kinetic_energy_and_motion": "Y 89%"}, {"frequency_cm-1": 155, "symmetry": "Bg", "allowed_in": "Raman", "gruneisen_parameter": 1.0, "slope_cm-1_per_GPa": 1.0, "kinetic_energy_and_motion": "Y 96%"}, {"frequency_cm-1": 159, "symmetry": "Bu", "allowed_in": "infrared", "gruneisen_parameter": 4.0, "slope_cm-1_per_GPa": 4.2, "kinetic_energy_and_motion": "O 55%, Y 45%"}, {"frequency_cm-1": 163, "symmetry": "Ag", "allowed_in": "Raman", "gruneisen_parameter": 1.3, "slope_cm-1_per_GPa": 1.4, "kinetic_energy_and_motion": "Y 82%, O 18%"}, {"frequency_cm-1": 198, "symmetry": "Ag", "allowed_in": "Raman", "gruneisen_parameter": 1.54, "slope_cm-1_per_GPa": 2.0, "kinetic_energy_and_motion": "Y 63%, O 37%"}, {"frequency_cm-1": 208, "symmetry": "Bu", "allowed_in": "infrared", "gruneisen_parameter": 1.71, "slope_cm-1_per_GPa": 2.3, "kinetic_energy_and_motion": "Y 51%, O 49%"}, {"frequency_cm-1": 226, "symmetry": "Ag", "allowed_in": "Raman", "gruneisen_parameter": 1.87, "slope_cm-1_per_GPa": 2.8, "kinetic_energy_and_motion": "Y 76%, O 24%"}, {"frequency_cm-1": 254, "symmetry": "Bu", "allowed_in": "infrared", "gruneisen_parameter": 2.51, "slope_cm-1_per_GPa": 4.2, "kinetic_energy_and_motion": "Y 58%, O 42%"}, {"frequency_cm-1": 264, "symmetry": "Au", "allowed_in": "infrared", "gruneisen_parameter": 2.89, "slope_cm-1_per_GPa": 5.0, "kinetic_energy_and_motion": "O 87%; stretches Y–O"}, {"frequency_cm-1": 277, "symmetry": "Bu", "allowed_in": "infrared", "gruneisen_parameter": 1.85, "slope_cm-1_per_GPa": 3.4, "kinetic_energy_and_motion": "O 69%, Y 31%"}, {"frequency_cm-1": 280, "symmetry": "Ag", "allowed_in": "Raman", "gruneisen_parameter": 2.21, "slope_cm-1_per_GPa": 4.1, "kinetic_energy_and_motion": "O 68%, Y 32%; stretches Y–O"}, {"frequency_cm-1": 289, "symmetry": "Ag", "allowed_in": "Raman", "gruneisen_parameter": 1.35, "slope_cm-1_per_GPa": 2.6, "kinetic_energy_and_motion": "Y 84%, O 16%"}, {"frequency_cm-1": 299, "symmetry": "Bu", "allowed_in": "infrared", "gruneisen_parameter": 2.14, "slope_cm-1_per_GPa": 4.2, "kinetic_energy_and_motion": "O 70%, Y 30%; stretches Y–O"}, {"frequency_cm-1": 303, "symmetry": "Ag", "allowed_in": "Raman", "gruneisen_parameter": 0.8, "slope_cm-1_per_GPa": 1.6, "kinetic_energy_and_motion": "Y 50%, O 50%"}, {"frequency_cm-1": 304, "symmetry": "Au", "allowed_in": "infrared", "gruneisen_parameter": 2.51, "slope_cm-1_per_GPa": 5.0, "kinetic_energy_and_motion": "O 96%; stretches Y–O"}, {"frequency_cm-1": 305, "symmetry": "Bg", "allowed_in": "Raman", "gruneisen_parameter": 3.0, "slope_cm-1_per_GPa": 6.0, "kinetic_energy_and_motion": "O 94%; stretches Y–O"}, {"frequency_cm-1": 317, "symmetry": "Bu", "allowed_in": "infrared", "gruneisen_parameter": 1.25, "slope_cm-1_per_GPa": 2.6, "kinetic_energy_and_motion": "O 66%, Y 34%"}, {"frequency_cm-1": 367, "symmetry": "Au", "allowed_in": "infrared", "gruneisen_parameter": 1.6, "slope_cm-1_per_GPa": 3.9, "kinetic_energy_and_motion": "O 89%; stretches Y–O"}, {"frequency_cm-1": 379, "symmetry": "Bu", "allowed_in": "infrared", "gruneisen_parameter": 1.78, "slope_cm-1_per_GPa": 4.5, "kinetic_energy_and_motion": "O 84%, Y 16%; stretches Y–O"}, {"frequency_cm-1": 396, "symmetry": "Ag", "allowed_in": "Raman", "gruneisen_parameter": 1.55, "slope_cm-1_per_GPa": 4.0, "kinetic_energy_and_motion": "O 92%"}, {"frequency_cm-1": 401, "symmetry": "Bg", "allowed_in": "Raman", "gruneisen_parameter": 1.44, "slope_cm-1_per_GPa": 3.8, "kinetic_energy_and_motion": "O 94%; stretches Y–O"}, {"frequency_cm-1": 405, "symmetry": "Au", "allowed_in": "infrared", "gruneisen_parameter": 1.51, "slope_cm-1_per_GPa": 4.0, "kinetic_energy_and_motion": "O 94%; stretches Y–O"}, {"frequency_cm-1": 416, "symmetry": "Bu", "allowed_in": "infrared", "gruneisen_parameter": 1.41, "slope_cm-1_per_GPa": 3.9, "kinetic_energy_and_motion": "O 95%; stretches Y–O"}, {"frequency_cm-1": 428, "symmetry": "Bg", "allowed_in": "Raman", "gruneisen_parameter": 1.64, "slope_cm-1_per_GPa": 4.6, "kinetic_energy_and_motion": "O 94%; stretches Y–O"}, {"frequency_cm-1": 432, "symmetry": "Ag", "allowed_in": "Raman", "gruneisen_parameter": 1.41, "slope_cm-1_per_GPa": 4.0, "kinetic_energy_and_motion": "O 97%; stretches Y–O"}, {"frequency_cm-1": 440, "symmetry": "Bg", "allowed_in": "Raman", "gruneisen_parameter": 1.4, "slope_cm-1_per_GPa": 4.1, "kinetic_energy_and_motion": "O 97%; stretches Y–O"}, {"frequency_cm-1": 441, "symmetry": "Au", "allowed_in": "infrared", "gruneisen_parameter": 1.69, "slope_cm-1_per_GPa": 4.9, "kinetic_energy_and_motion": "O 94%; stretches Y–O"}, {"frequency_cm-1": 470, "symmetry": "Ag", "allowed_in": "Raman", "gruneisen_parameter": 0.89, "slope_cm-1_per_GPa": 2.8, "kinetic_energy_and_motion": "O 91%"}, {"frequency_cm-1": 474, "symmetry": "Bu", "allowed_in": "infrared", "gruneisen_parameter": 1.34, "slope_cm-1_per_GPa": 4.2, "kinetic_energy_and_motion": "O 94%; stretches Y–O"}, {"frequency_cm-1": 501, "symmetry": "Ag", "allowed_in": "Raman", "gruneisen_parameter": 1.35, "slope_cm-1_per_GPa": 4.5, "kinetic_energy_and_motion": "O 97%; stretches Y–O"}, {"frequency_cm-1": 530, "symmetry": "Bu", "allowed_in": "infrared", "gruneisen_parameter": 1.2, "slope_cm-1_per_GPa": 4.2, "kinetic_energy_and_motion": "O 98%; stretches Y–O"}, {"frequency_cm-1": 563, "symmetry": "Bu", "allowed_in": "infrared", "gruneisen_parameter": 0.93, "slope_cm-1_per_GPa": 3.5, "kinetic_energy_and_motion": "O 98%; stretches Y–O"}, {"frequency_cm-1": 602, "symmetry": "Bu", "allowed_in": "infrared", "gruneisen_parameter": 1.09, "slope_cm-1_per_GPa": 4.3, "kinetic_energy_and_motion": "O 91%; stretches Y–O"}, {"frequency_cm-1": 604, "symmetry": "Ag", "allowed_in": "Raman", "gruneisen_parameter": 1.23, "slope_cm-1_per_GPa": 4.9, "kinetic_energy_and_motion": "O 91%; stretches Y–O"}, {"frequency_cm-1": 612, "symmetry": "Ag", "allowed_in": "Raman", "gruneisen_parameter": 1.17, "slope_cm-1_per_GPa": 4.7, "kinetic_energy_and_motion": "O 98%; stretches Y–O"}], "bulk_modulus_GPa": 152, "percent_change_of_axes_for_1_percent_of_volume": {"a": 0.49, "b": 0.24, "c": 0.31}}, "measured": ["Measured: bulk modulus 159 GPa (powder, pressure-volume equation of state).", "Measured: bulk modulus 155 GPa (powder, pressure-volume equation of state)."], "ground_state": {"method": "r²SCAN", "program": "dft", "energy_above_hull_meV_per_atom": 34, "magnetic_order": "none"}, "notes_on_the_results": {"notes": ["A separate calculation of its harmonic spectrum, by frozen waves, found no imaginary mode at its own wavevectors.", "The remaining notes are on the crystal's structure and ground state.", "The crystal lies 34 meV per atom above another structure of this formula, a measured one (COD 1513300) in space group Ia-3."]}, "run_times": {"this_property": ["r²SCAN relaxation in a fixed cell, 9 runs (15 atoms, 225 k-points): from 12 s (4 steps) to 17 s (5 steps) on 16 vCPUs (AMD EPYC), summing to 2.1 min.", "r²SCAN DFPT Γ-point phonons with their ground state, 3 runs (15 atoms, 60 k-points): 21 to 25 s each on 16 vCPUs (AMD EPYC), summing to 69 s.", "Together these used 52 vCPU-minutes."]}}